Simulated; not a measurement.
{"formula": "TiCr2Al5", "space_group": "I4/mmm", "property": "relaxed structure and formation energy", "method": {"name": "r²SCAN", "program": "dft", "known_error": "On magnetic metals in our tests, it missed measured formation enthalpies by 0.08 eV per atom and volumes by 2% on average. Its competing phases and elements may have used any of our builds. Put on one zero, their energies agreed within 0.13 meV per atom in nine of ten, but about one magnetic run in fifty ended in another state."}, "notes": ["A learned potential took the relaxation's first steps, and DFT finished it. No distortion of lower symmetry was looked for, except any that an order of spins or orbitals brings, so the crystal may be unstable against one.", "The hull is built from a list of measured and predicted phases of these elements, in the same method. Most of those were relaxed by a learned potential and then loosely by DFT, which in a few left the potential's cell as it was.", "In our tests the cohesive energies of 22 transition metals missed by 0.4 eV per atom on average, and a compound carries its elements' errors in proportion.", "The states at the Fermi level are averaged over about 0.1 eV.", "A label such as Al1 counts that element's sites, in the structure's order.", "The formation energy is relative to ω-Ti (lower in r²SCAN than its usual form), antiferromagnetic bcc Cr and fcc Al.", "Our list of phases has no other structure of this formula, so none was compared.", "r²SCAN puts the magnetic metals Cr, Fe and Co too low in energy beside many of their compounds, so one that has been made can seem unstable, most of all where that element is among its competing phases. In our tests, the formation energies of CoSb, Co₂P, Zr₂Co, HfCo₂, FeGe, FeSi and Cr₃Si lay about 0.1 to 0.2 eV per atom above measured ones, but those of Pt's alloys with Cr or Fe (CrPt₃, FePt, FePt₃ and Fe₃Pt) lay about as far below.", "r²SCAN can give a metal moments that are too large, or that the real one lacks, and can choose the wrong order."], "structure": {"cell": {"a": 3.954, "c": 15.403}, "sites": [["Ti", "2a", 0, 0, 0], ["Cr", "4e", 0, 0, 0.2459], ["Al", "2b", 0, 0, 0.5], ["Al", "8g", 0, 0.5, 0.1314]], "relaxed_in": "r²SCAN", "before_relaxation": {"source": "a calculated one from the Alexandria database", "space_group": "I4/mmm", "cell": {"a": 3.905, "c": 15.541}, "sites": [["Ti", "2a", 0, 0, 0], ["Cr", "4e", 0, 0, 0.2447], ["Al", "2b", 0, 0, 0.5], ["Al", "8g", 0, 0.5, 0.1356]]}}, "values": {"formation_energy_eV_per_atom": -0.274, "energy_above_hull_meV_per_atom": 62, "cohesive_energy_eV_per_atom": 3.98, "band_gap_eV": 0.0, "states_at_fermi_level_per_eV_per_atom": 0.45, "unenhanced_sommerfeld_coefficient_mJ_per_K2_per_mol_of_atoms": 1.07, "density_g_per_cm3": 3.95, "volume_Å3_per_atom": 15.05, "magnetic_order": "antiferromagnetic", "kind_of_order_is_decided_in_this_method": true, "net_moment_μB_per_formula_unit": 0.0, "dimensions_of_bonding": 3, "is_polar": false, "nearest_neighbours_Å": {"Cr–Al": 2.65, "Ti–Al": 2.8}, "neighbours": {"Ti": "12 Al (4 at 2.80 and 8 at 2.83 Å) [cuboctahedron]", "Cr": "8 Al (4 at 2.65 and 4 at 2.73 Å) and 4 Cr at 2.80 Å [cuboctahedron]", "Al1": "4 Ti at 2.80 Å and 8 Al at 2.83 Å [cuboctahedron]", "Al2": "4 Cr (2 at 2.65 and 2 at 2.73 Å), 6 Al (4 at 2.80 and 2 at 2.83 Å) and 2 Ti at 2.83 Å [cuboctahedron]"}, "shortest_distances_of_other_pairs_Å": {"Ti–Cr": 3.79, "Ti–Ti": 3.95}, "lowest_mixture_of_other_formulas": [{"formula": "CrAl", "space_group": "Pm-3m", "share_of_atoms": 0.5, "formation_energy_eV_per_atom": -0.232, "structure_is_by_analogy": true}, {"formula": "TiAl3", "space_group": "I4/mmm", "share_of_atoms": 0.5, "formation_energy_eV_per_atom": -0.44}], "energy_above_that_mixture_meV_per_atom": 62}, "run_times": {"relaxation_and_ground_state": ["The learned potential PET-OMat, first guess at the structure, which DFT may not use (8 atoms): 10 s on 4 vCPUs (AMD EPYC).", "r²SCAN single point, 10 runs (spin-polarised): from 4 s (8 atoms, 72 k-points) to 28 s (8 atoms, 800 k-points) on 4 vCPUs (AMD EPYC), summing to 1.9 min.", "r²SCAN single point, 6 runs (spin-polarised, light settings): from 11 s (16 atoms, 200 k-points) to 31 s (32 atoms, 128 k-points) on 16 vCPUs, summing to 97 s.", "r²SCAN relaxation, 4 runs (spin-polarised): from 7 s (8 atoms, 400 k-points, 7 steps) to 31 s (16 atoms, 200 k-points, 7 steps) on 16 vCPUs, summing to 61 s.", "r²SCAN single point with band energies (8 atoms, 800 k-points, bands at 172 k-points, spin-polarised): 39 s on 16 vCPUs (Intel Xeon).", "Together these used 61 vCPU-minutes."]}}